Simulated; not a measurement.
{"formula": "Sc3CuN", "space_group": "Cmcm", "property": "a calculation that gave no result", "of": {"calculation": "magnetocrystalline anisotropy", "settings": {"functional": "r2SCAN", "self-consistent": false}}, "method": {"name": "magnetocrystalline anisotropy, for the crystal as relaxed in r²SCAN", "program": "dft"}, "caution": "The crystal's structure or ground state is in some doubt; see the notes after the results.", "structure": {"cell": {"a": 3.245, "b": 11.557, "c": 8.709}, "sites": [["Sc", "4c", 0, 0.0569, 0.25], ["Sc", "8f", 0, 0.3748, 0.0574], ["Cu", "4c", 0, 0.7473, 0.25], ["N", "4a", 0, 0, 0]], "relaxed_in": "r²SCAN", "starting_structure": "a calculated one from the Open Quantum Materials Database"}, "ground_state": {"method": "r²SCAN", "program": "dft", "energy_above_hull_meV_per_atom": 67, "magnetic_order": "ferromagnetic", "kind_of_order_is_decided_in_this_method": false}, "notes_on_the_results": {"notes": ["The anisotropy is not settled, since the spins' response to spin–orbit coupling could not be solved.", "The remaining notes are on the crystal's structure and ground state.", "Another structure of this formula, one from OQMD in space group Imma, lies 66 meV per atom below the crystal.", "The magnetic order is undecided, since the lowest states are too close to rank with confidence. DFT often gives a metal weak moments that the real one lacks, so this one's may not be real."]}, "run_times": {"this_calculation": ["r²SCAN single point with force-theorem magnetic anisotropy, stopped by an error (10 atoms, 324 k-points, spin-polarised): 43 s on 16 vCPUs (Intel Xeon)."]}}